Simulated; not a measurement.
{"material": "amorphous Sb₂₉Ge₂₇Te₃₆Se₈", "family": "selector and phase-change alloys", "design": {"base": "Te", "second": "Se", "second_percent": 8, "third": "Ge", "third_percent": 27, "fourth": "Sb", "fourth_percent": 29}, "nominal_atomic_percent": {"Ge": 27.0, "Sb": 29.0, "Se": 8.0, "Te": 36.0}, "method": "A learned potential (a NEP) cooled 6 melts of about 100 atoms (starting temperature 1200 K) at 0.7 K/ps, under 0.3 GPa, and another, PET-MAD, annealed them. r²SCAN+rVV10 then relaxed each glass's atoms and volume at 0 K. The melts were cooled under a load, which was chosen to bring six trial glasses near their measured densities. So fast a quench leaves more disorder than a real glass has, and the composition may really crystallise or unmix. The cells were relaxed in r²SCAN+rVV10 at one k-point, without spin, first by VASP and then more tightly by our DFT code, which moved a cell's atoms by up to 0.74 Å. The density, the neighbours, the spectrum and HSE06's levels are our DFT code's, of the cells as it left them. The moduli, the formation energy and any dielectric constant are VASP's, of the cells as VASP had left them. A cell counts as relaxed if no force is over 0.15 eV/Å. A learned potential proposes how the ions follow a strain or a field, and directions in which it slides are pinned. That can leave one cell's modulus a fifth too high. The moduli are Voigt's averages, an upper bound. Neighbours are counted within 0.4 Å of the sum of their covalent radii but not across four-membered rings, and their means are over the atoms. The mean bond length averages each kind of bond's median. The formation energy is from the elements' crystals and molecules, whose runs had their own cutoff and k-meshes, with no correction. The electrons' responses are plain r²SCAN's. The spectrum is our DFT code's, of independent electrons on a 2×2×2 mesh, with the empty bands raised by HSE06's shift. Tauc's line is fitted where α is 100,000 to 400,000 per cm. The index is at 1550 nm, from that spectrum alone. The index leaves out the defects' absorption, below the Tauc gap or under 0.25 eV in r²SCAN. A nearly gapless cell's index can be a fifth from the others'. The gap between a cell's HSE06 levels is left out where its gap at Γ in r²SCAN+rVV10 is under 0.25 eV, as such a cell may have a lower state with spin. In plain r²SCAN the mean gap of the cells whose HSE06 gaps are given is 0.44 eV at Γ, but 0.25 eV on the spectrum's mesh, so a gap at Γ can overstate a cell's band gap.", "check_against_measurements": {"summary": "Against measurements on chalcogenide films and glasses, this method's mean error, and its root-mean-square error in a change, were: density 3% low and 4% (32 cases, and 1 with no value); Young's modulus 14% low and 20% (32 cases); index 7% high and 11% (18 cases); dielectric constant κ 4% high and 24% (8 cases, and 2 with no value); Tauc gap 22% low and 29% (27 cases). Over amorphous materials of all sorts, they were 1% high and 2% for 50 bond lengths, and 1% high and 13% for 53 coordination numbers. Between like materials the Tauc gap did no better than predicting no change. There were too few cases to judge dielectric constant κ. No formation energy or thermal conductivity was compared. The check didn't have our DFT code's relaxation, spectra and levels, so the errors with those are untested.", "properties": {"density": {"bar": "met", "least_change_taken_as_resolved": "10%"}, "Young's modulus": {"bar": "missed, with an error in a change of 20%, against a bar of 13% and 44% for predicting no change", "least_change_taken_as_resolved": "22%"}, "refractive index": {"bar": "missed, with an error in a change of 11%, against a bar of 3.5% and 22% for predicting no change", "least_change_taken_as_resolved": "13%"}, "mean bond length": {"bar": "missed, with an error in a change of 2.7% among films, against a bar of 2% and 22% for predicting no change", "least_change_taken_as_resolved": "4%"}, "mean coordination number": {"bar": "missed, with an error in a change of 13% (15% among films), against a bar of 10% and 69% for predicting no change", "least_change_taken_as_resolved": "17%"}}, "failed": {"Tauc gap, between like materials": "an error in a change of 29%, against a bar of 9% and 24% for predicting no change"}}, "density_g_per_cm3": {"mean": 5.634, "standard_error": 0.021, "cells": 6}, "youngs_modulus_gpa": null, "refractive_index": {"mean": 4.874, "standard_error": 0.082, "cells": 6}, "tauc_gap_ev": {"mean": 0.488, "standard_error": 0.047, "cells": 6}, "mean_coordination": {"mean": 2.93, "standard_error": 0.018, "cells": 6}, "mean_bond_length_angstrom": {"mean": 2.73, "standard_error": 0.005, "cells": 6}, "formation_energy_ev_per_atom": {"mean": 0.034, "standard_error": 0.004, "cells": 6}, "reuss_lower_bound_on_youngs_modulus_gpa": null, "neighbours": {"Ge": {"Ge": {"number": 0.938, "median_distance_angstrom": 2.519}, "Sb": {"number": 0.679, "median_distance_angstrom": 2.702}, "Se": {"number": 0.457, "median_distance_angstrom": 2.458}, "Te": {"number": 1.605, "median_distance_angstrom": 2.692}}, "Sb": {"Ge": {"number": 0.632, "median_distance_angstrom": 2.702}, "Sb": {"number": 1.046, "median_distance_angstrom": 2.92}, "Se": {"number": 0.178, "median_distance_angstrom": 2.627}, "Te": {"number": 1.356, "median_distance_angstrom": 2.879}}, "Se": {"Ge": {"number": 1.542, "median_distance_angstrom": 2.458}, "Sb": {"number": 0.646, "median_distance_angstrom": 2.627}}, "Te": {"Ge": {"number": 1.204, "median_distance_angstrom": 2.692}, "Sb": {"number": 1.093, "median_distance_angstrom": 2.879}}}, "spectrum": {"note": "Near and below the gap it includes the defect states that so fast a quench leaves. There one cell's transition can dominate, and so coarse a mesh can exaggerate it. Points that those lowest transitions dominate are left out.", "photon_energy_ev": [1.0, 1.5, 2.0, 2.5, 3.0, 3.5], "epsilon_2": [9.3, 14.676, 17.69, 18.999, 18.413, 16.482]}, "each_cells_hse06_gap_between_levels_at_gamma_ev": [0.774, 0.566, null, 0.503, 0.739, 0.629], "hse06_shift_of_the_spectrum_ev": 0.247, "each_cells_refractive_index": [5.168, 4.972, 4.89, 4.915, 4.597, 4.73], "notes_on_the_results": {"why_null": "Values of youngs_modulus_gpa and reuss_lower_bound_on_youngs_modulus_gpa that aren't known to be sound are left out.", "remarks": ["Cell 1 gave no response to a field. As VASP had left it, its Born charges missed their sum rule by over 0.1 e an atom, as a stalled run's can, and it is left out.", "Cell 2 gave no response to a field. As VASP had left it, its gap in r²SCAN is under 0.25 eV, which is too narrow for a finite field.", "Cell 3 gave no response to a field. As VASP had left it, its gap in r²SCAN is under 0.25 eV, which is too narrow for a finite field.", "Cell 4 gave no response to a field. As VASP had left it, its gap in r²SCAN is under 0.25 eV on the spectrum's finer mesh, which is too narrow for a finite field, and its response is left out.", "HSE06's highest filled and lowest empty levels at Γ may be a defect's.", "HSE06's shift is how much further apart it puts the six levels on each side of the gap, on average, than r²SCAN does.", "Tauc's line is fitted to the cells' mean r²SCAN spectrum of independent electrons, raised by HSE06's shift, where α is 100,000 to 400,000 cm⁻¹.", "The cells that have a spectrum have a mean density of 5.634 g/cm³.", "These cells' mean spectrum absorbs at the index's wavelength (α is about 60,000 cm⁻¹), so that figure is the real part."]}, "run_times": ["melt and quench on a learned NEP in LAMMPS, and an anneal on PET-MAD-S 1.6, 6 runs (97 to 103 atoms): 742 to 1,004 s each on 4 vCPUs (AMD EPYC, Intel Xeon).", "r²SCAN+rVV10 relaxation in our DFT code, 6 runs (97 to 103 atoms): 88 to 201 s each on 8 vCPUs (AMD EPYC).", "r²SCAN optical spectrum and HSE06 levels in our DFT code, 6 runs (97 to 103 atoms): 118 to 363 s each on 16 vCPUs (AMD EPYC, Intel Xeon)."]}